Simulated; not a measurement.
{"formula": "Cd2Ru2O7", "space_group": "Fd-3m", "property": "electronic permittivity and Born charges", "method": {"name": "HSE06 perturbation theory, with the ions held, on the structure from r²SCAN, in its magnetic order and averaged over that order's domains", "program": "dft", "known_error": "In our tests of HSE06 on 15 magnetic insulators, beside four in which it gave no value or didn't finish, the electronic permittivity was typically 6% from the measured one, and no crystal's mean error was much over 10%, except in two compounds of Eu, whose values were 20 and 51% too high, but no tested crystal had a moment on a 4d or 5d metal."}, "notes": ["The indices and the reflectance, at normal incidence, hold well below the gap and above the vibrations, and the polarisability is by Clausius and Mossotti's relation.", "Tensors have x along a and y in the plane of a and b, and a Born tensor is that of the atom at its site's listed position, with a row for each direction of the field. An element's sites are numbered in the structure's order.", "The structure's stability wasn't tested in HSE06.", "The remaining notes are on the crystal's structure and ground state.", "r²SCAN can choose the wrong magnetic order, or give one to a crystal that really has none."], "caution": "Some of these results are doubtful; see the notes after them.", "values": {"electronic_permittivity": 9.86, "refractive_index": 3.14, "principal_refractive_indices": [3.141, 3.141, 3.141], "birefringence": 0.0, "reflectance_below_the_gap": 0.267, "electronic_polarisability_Å3_per_formula_unit": 23.2, "electronic_permittivity_tensor": [[9.86, 0, 0], [0, 9.86, 0], [0, 0, 9.86]], "born_charges_e": [{"site": "Cd", "mean": 2.56, "tensor": [[2.56, 0.01, 0.01], [0.01, 2.56, 0.01], [0.01, 0.01, 2.56]]}, {"site": "Ru", "mean": 9.52, "tensor": [[9.52, 0.82, 0.82], [0.82, 9.52, 0.82], [0.82, 0.82, 9.52]]}, {"site": "O1", "mean": -2.14}, {"site": "O2", "mean": -3.67, "tensor": [[-2.21, 0, 0], [0, -4.4, -3.08], [0, -3.08, -4.4]]}]}, "structure": {"origin_choice": 2, "cell": {"a": 10.135}, "sites": [["Cd", "16c", 0, 0, 0], ["Ru", "16d", 0.5, 0.5, 0.5], ["O", "8a", 0.125, 0.125, 0.125], ["O", "48f", 0.4301, 0.125, 0.125]], "relaxed_in": "r²SCAN", "starting_structure": "a calculated one from the Materials Project"}, "ground_state": {"method": "r²SCAN", "program": "dft", "energy_above_hull_meV_per_atom": 0, "magnetic_order": "antiferromagnetic"}, "notes_on_the_results": {"notes": ["Where the gap without exact exchange is narrow or closed, as it is here, HSE06's electronic permittivity can be far off.", "The remaining notes are on the crystal's structure and ground state.", "In its magnetic order, a distortion shifts atoms by up to 0.06 Å, which is averaged out in the structure that is given.", "Without a U, the gap in r²SCAN of a compound with moments on an open d shell can be several times too narrow.", "The ground state leaves out spin–orbit coupling, which is strong on Ru, and can change or remove the moments, and with them the order and any gap."]}, "run_times": {"this_property": ["HSE06 single point (44 atoms, 3×3×3 k-mesh, spin-polarised): 1.9 min on 16 vCPUs (AMD EPYC).", "HSE06 DFPT permittivity and Born charges with their ground state (44 atoms, 3×3×3 k-mesh, further k-points of its own for the field's response, spin-polarised): 44 min on 32 vCPUs (AMD EPYC).", "Together these used 24 vCPU-hours."]}}